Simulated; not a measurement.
{"formula": "NaLiInF5", "space_group": "C2/c", "property": "refractive index and optical absorption", "method": {"name": "r²SCAN by independent particles, moved to HSE06's gap, without excitons, local fields, phonons or spin–orbit coupling", "program": "dft", "known_error": "In our tests on 54 crystals with direct gaps over 1.2 eV, it missed the refractive index measured below the gap by 3% on average, while Abbe numbers were about a quarter too high, and absorption near the edge was often only half the measured."}, "notes": ["The onsets rest on HSE06's gap, which is too narrow in such halides, and leave out excitons, which lower a real edge and so take back part of that error. In our tests on five, that gap lay from 1.5 eV under the measured edge of absorption to 0.3 above it.", "The remaining notes are on the crystal's structure and ground state.", "The gap of a halide in r²SCAN is typically 25 to 35% too narrow, by our tests."], "values": {"refractive_index_at_long_wavelengths": 1.39, "electronic_permittivity": 1.94, "refractive_index_at_589_nm": 1.4, "refractive_index_at_589_nm_by_polarisation": {"at 4° from c": 1.39, "along b": 1.4, "nearly perpendicular to the bc plane": 1.41}, "birefringence_at_long_wavelengths": 0.012, "birefringence_at_589_nm": 0.012, "abbe_number": 83, "onset_of_direct_absorption_at_1_per_μm_eV": 7.57, "onset_above_band_gap_eV": 0.31, "onset_of_direct_absorption_at_10_per_μm_eV": 8.04, "direct_absorption_at_589_nm_per_μm": 0, "efficiency_of_an_ideal_solar_cell_0.5_μm_thick_by_direct_absorption_percent": 0.0}, "structure": {"cell": {"a": 6.659, "b": 9.284, "c": 7.627, "beta": 112.78}, "sites": [["Na", "4e", 0, 0.3524, 0.25], ["Li", "4e", 0, 0.6866, 0.25], ["In", "4a", 0, 0, 0], ["F", "4e", 0, 0.099, 0.25], ["F", "8f", 0.13, 0.1901, 0.6369], ["F", "8f", 0.1804, 0.4399, 0.9279]], "relaxed_in": "r²SCAN", "starting_structure": "a calculated one from the Alexandria database"}, "ground_state": {"method": "r²SCAN", "program": "dft", "energy_above_hull_meV_per_atom": 24, "magnetic_order": "none"}, "notes_on_the_results": {"notes": ["Every transition is moved up by 1.38 eV, which makes the least direct gap 7.36 eV, as in HSE06. The band gap in HSE06 is 7.27 eV, and without phonons nothing is absorbed between the two.", "The transition across r²SCAN's least direct gap, at Γ, is forbidden or nearly so: its Kane energy 2|p|²/m is under 0.01 eV. The first transition at that point whose mean Kane energy is 1 eV or more lies 0.19 eV higher.", "Some polarisation reaches 1 per μm at 7.54 eV, and at 7.74 eV all of them do, a spread of 0.20 eV. The first polarisation lies at 8° from c and the last nearly perpendicular to the bc plane, 90° apart.", "Up to 14 eV, the mean ε₂, smoothed by 0.1 eV, has peaks of 0.96 at 9.1 eV, 1.1 at 12.5 eV and 1.2 at 13.5 eV."]}, "run_times": {"this_property": ["HSE06 single point with band energies (16 atoms, 24 k-points, bands at 3 k-points): 10 s on 16 vCPUs (Intel Xeon).", "r²SCAN single point with independent-particle optics (16 atoms, 84 k-points, 111 bands, k·p interpolation between the k-points): 64 s on 4 vCPUs (Intel Xeon).", "r²SCAN single point with independent-particle optics (16 atoms, 84 k-points, 1 k-point for the optics, 33 empty bands): 25 s on 4 vCPUs (Intel Xeon).", "Together these used 8.6 vCPU-minutes."]}}